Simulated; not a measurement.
{"material": "amorphous SiO₂/largely crystalline HfO₂ with an oxide layer of 75% Gd and 25% B", "family": "dipole layers between amorphous silica and largely crystalline hafnia", "design": {"dopant": "B", "codopant": "Gd", "share": 75}, "added_cations_1e14_per_cm2": {"B": 1.81, "Gd": 5.44}, "method": "Learned potentials made this structure. NEP89 quenched the two films, and PET-MAD relaxed them, and then, with every mass set to 25 u, melted the middle of the stack at 5000 K, held it at 3200 K for 4.5 ps, cooled it to 1400 K in 9 ps and then to 100 K, and relaxed it. r²SCAN in VASP at 420 eV (PAW, Γ point, dipole correction) then relaxed it for up to 12 steps, towards 0.12 eV/Å. Atoms tagged 0 stayed where the potentials put them, and those tagged 2 moved as one body. A threshold shift is the vacuum step of a blank, which is the same stack with a layer of HfO₂, less this stack's. The learned potential is poor for open 4f shells, so it melted Y in place of Gd, and only the DFT relaxation tells the two apart. There Gd is trivalent, with its 4f electrons held in the core, so their levels are left out of the gap. Our DFT code has no PAW file of Eu, Gd or Yb with 4f in the core, so VASP calculated these cells. The undoped ones are our DFT code's.", "check_against_measurements": "This method missed its check: for six elements, differences between mean shifts were 0.32 V off, where 0.25 was allowed and predicting no change gives 0.44. That supports a large change's direction, and not its size. The other quantities are unchecked. No measured shift was compared for B. Measured with Gd alone, in other stacks: about −0.35 V from a cap of unknown dose, though +0.11 V without the gate's silicon overlayer (Caraveo-Frescas et al., Applied Physics Letters, 2012).", "limits": "There is no silicon channel, gate metal or fixed charge, and the layer was put at the interface by hand. The potentials have no explicit long-range electrostatics. PET-MAD's energies favour large dipoles more than r²SCAN's do, so it probably exaggerates differences between layers. The slab's free faces can set its gap. The melt's height is fixed by an assumed volume for each oxide, which the added thickness mostly repeats.", "note": "This is one small glass. Its step scatters from glass to glass by 0.6 to 1.2 V, depending on the layer, so only the mean of many is a prediction. A state's shares are of its weight inside VASP's PAW spheres, and another division would give other shares.", "zero_of_the_shifts": "The blank only adds HfO₂ to HfO₂, which should shift nothing, yet its vacuum step lies 0.26 ± 0.05 V from that of the stack with no layer, for an unknown cause. So the zero of these shifts is unsure by about that much, and those from the blank were mostly more negative than the measured ones.", "threshold_shift_of_all_cells_V": {"mean": -0.361, "standard_error": 0.087, "cells": 128, "mean_from_the_stack_with_no_layer": -0.096}, "r2SCAN": {"vacuum_step_hafnia_less_silica_eV": -0.109, "slab_gap_eV": 4.114, "highest_filled_state_shares": {"O": 0.9, "Si": 0.0, "Hf": 0.04, "B": 0.0, "Gd": 0.06}, "lowest_empty_state_shares": {"O": 0.5, "Si": 0.4, "Hf": 0.02, "B": 0.0, "Gd": 0.08}, "threshold_shift_V": -1.568, "largest_force_left_eV_per_angstrom": 0.66, "dopants": {"B": {"effective_coordination_number": 2.91, "oxygen_bond_angstrom": 1.375, "share_of_its_oxygens_on_Si": 0.0, "share_of_its_oxygens_on_Hf": 0.6}, "Gd": {"effective_coordination_number": 5.52, "oxygen_bond_angstrom": 2.28, "share_of_its_oxygens_on_Si": 0.23, "share_of_its_oxygens_on_Hf": 0.73}}, "Si_O_Si_bridges": 44, "oxygens_on_one_Si": 7, "O_O_bonds": 0}, "structure_from_the_learned_potentials": {"cell_angstrom": [10.5, 10.5, 29.0], "elements": "O O O O Si O O Si Si Si O O Si O O O O Si Si O O O O O Si Si O Si O O O O O Si Si Si O Si Si Si Si O O O O O O Si O O O O O O O O O O Si Si Si O O Si O O Si O O O Si O O O Hf O O Hf O O O Hf O O Hf O Hf Hf O O O O Hf Hf Hf O O O Hf Hf O O O O O O O Hf Hf Hf Hf O O Hf Hf O O O O Hf O O Hf Hf O Hf O Hf O O O Hf O O O O O O Hf O O O O O O O B O O Gd B O Gd O Gd Gd O O Gd O O O Gd O", "tags": "01001011111001110110111010011010100000000111001001101010000100000110111021211212122221222112111221122222221111111222111112112112121212122222121111111111111111111111", "positions_angstrom": [[6.782, 2.084, 7.586], [10.426, 7.368, 10.622], [2.41, 1.189, 8.384], [6.141, 0.869, 5.347], [1.062, 6.382, 11.439], [6.708, 7.78, 6.615], [5.41, 7.423, 12.104], [0.004, 0.704, 11.695], [10.034, 4.658, 9.723], [7.05, 7.612, 12.463], [4.324, 5.032, 12.266], [4.824, 8.987, 5.468], [7.979, 6.825, 7.033], [5.008, 2.35, 12.068], [4.711, 6.178, 9.92], [0.821, 4.947, 10.624], [10.348, 5.186, 8.269], [2.427, 0.418, 9.833], [8.858, 7.32, 10.014], [9.706, 1.882, 7.989], [1.381, 1.073, 10.873], [0.582, 1.193, 15.047], [8.688, 5.619, 10.322], [5.014, 4.557, 7.784], [5.209, 0.928, 11.214], [10.426, 5.354, 6.653], [1.465, 5.712, 6.201], [8.764, 2.427, 13.536], [2.115, 9.37, 9.428], [2.702, 5.34, 8.479], [9.086, 3.391, 10.12], [10.083, 3.88, 6.097], [9.986, 1.98, 12.555], [9.359, 0.531, 8.823], [7.016, 2.098, 5.974], [4.957, 0.007, 6.075], [5.346, 5.989, 5.525], [6.513, 0.741, 8.444], [1.21, 9.049, 8.107], [5.143, 7.518, 6.135], [9.977, 2.309, 6.443], [7.773, 8.007, 10.976], [0.225, 9.982, 12.716], [7.818, 1.239, 14.057], [9.336, 6.486, 6.158], [7.905, 10.429, 8.462], [3.836, 0.434, 10.569], [2.366, 6.455, 7.352], [0.948, 1.643, 6.108], [5.811, 10.445, 12.265], [6.164, 1.229, 9.936], [7.331, 5.355, 7.222], [7.777, 6.261, 12.946], [8.602, 1.874, 5.634], [3.989, 3.648, 10.09], [1.222, 7.476, 7.897], [6.362, 3.542, 5.574], [3.753, 7.246, 6.998], [2.174, 0.802, 6.788], [4.26, 6.531, 11.437], [5.979, 4.816, 6.503], [10.334, 9.829, 8.382], [5.356, 10.391, 7.673], [4.13, 4.898, 9.1], [1.809, 9.721, 6.76], [0.858, 5.929, 12.967], [4.97, 3.778, 11.381], [3.577, 0.885, 5.967], [9.438, 0.57, 10.441], [2.656, 6.898, 11.404], [7.975, 4.174, 11.077], [8.545, 7.534, 8.353], [7.589, 5.779, 21.827], [8.764, 5.918, 16.235], [2.337, 6.898, 22.123], [2.341, 7.205, 19.988], [9.354, 7.1, 20.034], [9.339, 1.647, 22.125], [9.318, 2.279, 19.902], [7.587, 8.306, 21.635], [9.936, 7.711, 14.601], [4.087, 4.315, 23.223], [4.079, 3.058, 21.64], [5.837, 8.271, 23.586], [2.337, 1.65, 22.125], [9.38, 9.678, 19.4], [5.839, 6.897, 22.118], [4.086, 9.564, 23.221], [2.34, 5.464, 23.653], [0.186, 4.533, 18.281], [7.205, 8.694, 13.66], [0.584, 8.305, 21.637], [4.089, 8.006, 15.993], [9.334, 6.004, 18.139], [4.049, 2.84, 19.507], [5.84, 5.463, 23.647], [0.585, 3.056, 21.642], [7.422, 1.791, 17.764], [0.342, 9.461, 14.716], [5.838, 1.648, 22.123], [9.338, 3.02, 23.595], [2.335, 8.272, 23.593], [5.837, 0.212, 23.65], [2.338, 0.214, 23.651], [4.087, 0.533, 21.831], [7.587, 3.055, 21.639], [5.843, 1.811, 20.05], [2.368, 0.276, 17.375], [5.785, 0.515, 17.57], [7.417, 2.981, 19.428], [4.085, 8.441, 19.421], [5.831, 7.074, 16.062], [2.801, 1.656, 15.581], [0.587, 9.56, 23.222], [7.588, 9.56, 23.22], [9.338, 0.21, 23.651], [1.937, 9.366, 15.99], [2.171, 9.621, 19.051], [2.547, 4.079, 19.064], [6.079, 10.398, 14.254], [9.404, 9.903, 15.975], [7.588, 0.53, 21.833], [0.507, 8.527, 19.556], [7.688, 8.674, 19.612], [9.337, 8.269, 23.589], [0.728, 2.859, 19.357], [2.297, 1.761, 20.079], [7.589, 4.314, 23.22], [5.815, 7.237, 19.97], [9.337, 5.463, 23.649], [4.04, 7.018, 18.04], [0.588, 4.312, 23.226], [6.013, 9.727, 19.172], [5.836, 3.023, 23.591], [7.783, 7.554, 17.991], [0.588, 0.529, 21.832], [0.59, 5.778, 21.833], [2.336, 3.022, 23.597], [9.34, 6.896, 22.12], [4.079, 8.308, 21.637], [5.477, 4.02, 18.764], [4.087, 5.781, 21.832], [6.731, 9.934, 16.195], [4.173, 9.506, 17.449], [3.986, 1.488, 17.984], [4.516, 9.193, 14.51], [4.102, 2.233, 15.342], [8.135, 3.673, 12.58], [0.735, 1.544, 17.788], [2.792, 4.933, 14.22], [1.544, 2.155, 15.088], [9.159, 3.278, 14.855], [9.449, 5.534, 14.217], [4.208, 3.484, 14.916], [7.98, 8.083, 15.778], [2.127, 5.909, 18.026], [5.147, 1.346, 15.544], [7.889, 4.826, 18.859], [6.058, 6.005, 18.043], [0.439, 7.329, 17.953], [2.81, 6.384, 15.768], [1.408, 3.459, 14.791], [9.265, 1.497, 16.386], [6.418, 4.218, 10.749]]}, "structure_after_r2SCAN": {"cell_angstrom": [10.5, 10.5, 29.0], "elements": "O O O O Si O O Si Si Si O O Si O O O O Si Si O O O O O Si Si O Si O O O O O Si Si Si O Si Si Si Si O O O O O O Si O O O O O O O O O O Si Si Si O O Si O O Si O O O Si O O O Hf O O Hf O O O Hf O O Hf O Hf Hf O O O O Hf Hf Hf O O O Hf Hf O O O O O O O Hf Hf Hf Hf O O Hf Hf O O O O Hf O O Hf Hf O Hf O Hf O O O Hf O O O O O O Hf O O O O O O O B O O Gd B O Gd O Gd Gd O O Gd O O O Gd O", "tags": "01001011111001110110111010011010100000000111001001101010000100000110111021211212122221222112111221122222221111111222111112112112121212122222121111111111111111111111", "positions_angstrom": [[6.782, 2.084, 7.586], [10.453, 7.517, 10.559], [2.41, 1.189, 8.384], [6.141, 0.869, 5.347], [1.047, 6.516, 11.392], [6.708, 7.78, 6.615], [5.409, 7.476, 12.001], [-0.034, 0.742, 11.675], [10.012, 4.73, 9.744], [7.036, 7.674, 12.316], [4.293, 5.098, 12.215], [4.824, 8.987, 5.468], [7.979, 6.825, 7.033], [5.025, 2.365, 12.077], [4.706, 6.207, 9.865], [0.821, 5.072, 10.599], [10.348, 5.186, 8.269], [2.407, 0.44, 9.84], [8.886, 7.452, 9.985], [9.706, 1.882, 7.989], [1.331, 1.106, 10.834], [0.636, 1.19, 15.04], [8.712, 5.786, 10.273], [5.014, 4.557, 7.784], [5.203, 0.959, 11.185], [10.426, 5.354, 6.653], [1.465, 5.712, 6.201], [8.756, 2.446, 13.539], [2.118, 9.384, 9.424], [2.702, 5.34, 8.479], [9.024, 3.565, 10.3], [10.083, 3.88, 6.097], [9.99, 2.001, 12.569], [9.359, 0.531, 8.823], [7.016, 2.098, 5.974], [4.957, 0.007, 6.075], [5.346, 5.989, 5.525], [6.513, 0.741, 8.444], [1.21, 9.049, 8.107], [5.143, 7.518, 6.135], [9.977, 2.309, 6.443], [7.779, 8.172, 10.888], [0.206, 9.989, 12.646], [7.655, 1.318, 13.735], [9.336, 6.486, 6.158], [7.905, 10.429, 8.462], [3.797, 0.509, 10.582], [2.366, 6.455, 7.352], [0.948, 1.643, 6.108], [5.808, 10.39, 12.133], [6.129, 1.28, 9.897], [7.331, 5.355, 7.222], [7.777, 6.23, 12.608], [8.602, 1.874, 5.634], [4.049, 3.658, 10.1], [1.222, 7.476, 7.897], [6.362, 3.542, 5.574], [3.753, 7.246, 6.998], [2.174, 0.802, 6.788], [4.254, 6.586, 11.373], [5.979, 4.816, 6.503], [10.334, 9.829, 8.382], [5.356, 10.391, 7.673], [4.13, 4.898, 9.1], [1.809, 9.721, 6.76], [0.805, 6.088, 12.909], [4.997, 3.814, 11.423], [3.577, 0.885, 5.967], [9.398, 0.61, 10.431], [2.659, 6.976, 11.357], [7.997, 4.521, 11.3], [8.545, 7.534, 8.353], [7.45, 6.028, 21.584], [8.571, 5.986, 16.136], [2.198, 7.148, 21.881], [2.193, 7.45, 19.755], [9.218, 7.355, 19.828], [9.2, 1.896, 21.882], [9.202, 2.476, 19.637], [7.448, 8.555, 21.392], [9.861, 7.753, 14.475], [3.948, 4.564, 22.981], [3.94, 3.307, 21.398], [5.699, 8.52, 23.344], [2.198, 1.899, 21.882], [9.241, 9.881, 19.038], [5.7, 7.146, 21.876], [3.948, 9.813, 22.979], [2.201, 5.714, 23.411], [0.039, 4.724, 18.115], [7.158, 8.702, 13.546], [0.445, 8.554, 21.395], [3.943, 8.203, 15.806], [9.175, 6.168, 18.033], [3.924, 3.033, 19.275], [5.702, 5.712, 23.405], [0.447, 3.305, 21.4], [7.287, 1.952, 17.607], [0.294, 9.476, 14.615], [5.7, 1.897, 21.881], [9.199, 3.269, 23.353], [2.196, 8.521, 23.35], [5.699, 0.461, 23.408], [2.2, 0.463, 23.409], [3.948, 0.782, 21.589], [7.448, 3.304, 21.397], [5.691, 2.023, 19.834], [2.303, 0.453, 17.106], [5.685, 0.712, 17.365], [7.277, 3.174, 19.225], [3.971, 8.677, 19.206], [5.679, 7.25, 15.832], [2.832, 1.756, 15.326], [0.448, 9.81, 22.98], [7.449, 9.809, 22.978], [9.2, 0.459, 23.409], [1.915, 9.384, 15.834], [2.035, 9.829, 18.782], [2.429, 4.286, 18.86], [6.052, 10.492, 14.118], [9.354, 9.978, 15.817], [7.45, 0.78, 21.591], [0.38, 8.751, 19.313], [7.556, 8.886, 19.388], [9.198, 8.518, 23.347], [0.634, 3.091, 19.192], [2.198, 1.986, 19.87], [7.45, 4.563, 22.978], [5.664, 7.463, 19.753], [9.198, 5.712, 23.407], [3.907, 7.281, 17.824], [0.45, 4.561, 22.984], [5.884, 9.933, 18.974], [5.698, 3.272, 23.349], [7.639, 7.703, 17.827], [0.45, 0.778, 21.59], [0.451, 6.027, 21.591], [2.198, 3.271, 23.354], [9.201, 7.146, 21.878], [3.94, 8.557, 21.395], [5.367, 4.14, 18.463], [3.948, 6.03, 21.59], [6.684, 10.086, 16.052], [4.082, 9.736, 17.228], [3.874, 1.686, 17.748], [4.426, 9.381, 14.338], [4.115, 2.382, 15.173], [8.31, 3.876, 12.742], [0.742, 1.747, 17.657], [2.746, 5.058, 14.066], [1.531, 2.212, 14.904], [9.136, 3.147, 14.946], [9.424, 5.518, 14.202], [4.207, 3.667, 14.854], [7.902, 8.183, 15.644], [1.988, 6.131, 17.803], [5.163, 1.5, 15.345], [7.74, 5.045, 18.806], [5.901, 6.177, 17.812], [0.246, 7.522, 17.747], [2.707, 6.531, 15.591], [1.352, 3.499, 14.543], [9.275, 1.521, 16.535], [6.458, 4.318, 10.914]]}, "run_times": ["melt and quench of 2 cells with the learned potential PET-MAD, 64 runs (164 atoms): 2,567 to 9,556 s each on 4 vCPUs (AMD EPYC, Intel Xeon).", "r²SCAN relaxation in VASP, 128 runs (164 atoms): 756 to 5,720 s each on 16 vCPUs (AMD EPYC, Intel Xeon).", "HSE06 single point in VASP, 4 runs (164 atoms): 1,456 to 2,248 s each on 16 vCPUs (AMD EPYC, Intel Xeon)."]}